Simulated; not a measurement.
{"material": "AlN with La on 25% of the cation sites, with the dopants in quasi-random arrangement 4, stress-free", "series": ["AlN with 12 La on cation sites, in a cell of 48 formula units, stress-free: the dopants' arrangement changes", "AlN with 12 X on cation sites, in a cell of 48 formula units, with the dopants in quasi-random arrangement 4, stress-free: the element X changes", "AlN with n La on cation sites, in a cell of 48 formula units, with the dopants in quasi-random arrangement 4, stress-free: the number n changes"], "method": "Plane-wave PAW DFT in our DFT code, with static nuclei, in a neutral periodic cell of 48 formula units, Al36La12N48. Structures were searched with the learned potential PET-MAD, which also proposed the steps, and relaxed on r²SCAN+rVV10's forces at the k-point (¼, ¼, ¼). Values in r²SCAN, PBEsol and LDA are each relaxed again in that functional, on its own lattice, and HSE06's are single points on the r²SCAN+rVV10 structures. Energies, gaps and charges are taken on four k-points that include Γ, after a search for lower electronic states, which also tries spin in the main method, and in the others if the gap is narrow. A gap is between the last filled and the first empty level there, a defect's included. The smooth cutoff is centred at 570 eV, or 510 eV in HSE06. The cell's size and c/a are free, and it keeps its hexagonal or cubic shape. The cations are in one fixed quasi-random arrangement. Coordinations are Hoppe's effective ones, with their weighted bond lengths. Rock salt and zinc blende have a quasi-random arrangement of their own. Two cells' levels are lined up by the mean electrostatic potential at their N atoms. There is no vibrational, surface or interface energy.", "known_errors": ["The checks against measurements give mean differences, for r²SCAN+rVV10 unless another method is named. Our marks were set beforehand. A value's is in brackets, and changes between compositions or stresses have to be within 50% of their size, with 80% going the right way.", "The lattice constant a, against AlScN and GaScN films: 0.8% off on 13 values (mark 1%); the changes are 31% off; 9 of 9 go the right way. This met our marks.", "The ratio c/a, against AlScN, AlBN, GaScN and ZnMgO films: 0.9% off on 20 values (mark 1.5%); the changes are 33% off; 12 of 12 go the right way. This met our marks.", "The HSE06 gap, against AlScN, AlBN, AlYN and ZnMgO films: 12% off on 13 values (mark 10%); the changes are 39% off; 7 of 8 go the right way. This missed our marks.", "The dopant's share past which rock salt is lower than wurtzite, against where it first appears in films: 33% off on 4 values (mark 25%). This missed our marks. It's 49% against 35 to 40% in AlScN, 37% against 58% in ZnMgO, and 19% against 30% in AlCrN.", "Other dopants weren't checked, nor the effects of vacancies or strain.", "VASP's r²SCAN+rVV10 differs by 1% on 7 energies (of 339 meV per formula unit on average).", "In undoped crystals, on 33 energies (of 350 meV per formula unit on average), the differences from the RPA are 3% for r²SCAN+rVV10, 5% for r²SCAN, 9% for PBEsol, 6% for LDA and 4% for HSE06.", "A doped cell's stress-free phases are searched twice, the second time harder. So a lower form may remain.", "Another quasi-random arrangement of the dopants changed 36 energies between phases by 5% on average, and 27 meV per formula unit at most."], "phases": {"wurtzite": {"search": "PET-MAD relaxed 27 starts, of which 0 kept this phase, and r²SCAN+rVV10 refined 2.", "not_found": "In r²SCAN+rVV10 it had 1 of its 24 columns turn over. It ended with a mean buckling of 0.59 Å, 0 columns flat, and its atoms 0.28 Å rms sideways from their sites. That end lies at -98.8 meV per formula unit from the zinc blende phase."}, "rock salt": {"search": "PET-MAD relaxed 27 starts, of which 0 kept this phase, and r²SCAN+rVV10 refined 2.", "not_found": "In r²SCAN+rVV10 it distorted past our own limit of 0.40 Å rms. It ended 0.68 Å rms from that lattice's sites. That end lies at +238.7 meV per formula unit from the zinc blende phase."}, "zinc blende": {"search": "PET-MAD relaxed 51 starts, of which 51 kept this phase, and r²SCAN+rVV10 refined 2.", "r²SCAN+rVV10": {"a_A": 4.645, "volume_per_cation_site_A3": 25.05, "by_element": {"La": {"coordination": 4.0, "bond_A": 2.357, "bader_charge_e": 1.78}, "Al": {"coordination": 3.9, "bond_A": 1.922, "bader_charge_e": 2.47}, "N": {"coordination": 3.2, "bond_A": 1.934, "bader_charge_e": -2.3}}}, "r²SCAN": {"a_A": 4.655}, "PBEsol": {"a_A": 4.644}, "LDA": {"a_A": 4.606}, "gap_eV": {"r²SCAN+rVV10": 2.47, "r²SCAN": 2.47, "PBEsol": 1.97, "LDA": 2.07, "HSE06": 3.22}}}, "r²SCAN+rVV10_structure_of_the_wurtzite_start's_end": {"cell_A": [[9.941, 0.0, 0.0], [0.0, 11.479, 0.0], [0.0, 0.0, 10.644]], "fractional_positions": {"Al": "0.9939 0.0009 0.9831; 0.1487 0.2530 0.9075; 0.0211 0.1660 0.2391; 0.1749 0.4209 0.2678; 0.9924 0.9900 0.5025; 0.9977 0.1603 0.7410; 0.1626 0.4307 0.7427; 0.0055 0.4909 0.9928; 0.1464 0.7550 0.9840; 0.0115 0.6556 0.2377; 0.1705 0.9270 0.2581; 0.0104 0.5132 0.4945; 0.1594 0.7539 0.4922; 0.0030 0.6667 0.7436; 0.1510 0.9114 0.7392; 0.3285 0.1664 0.2882; 0.4818 0.4065 0.2835; 0.3234 0.9921 0.5185; 0.4804 0.2598 0.5171; 0.3215 0.1659 0.7414; 0.4797 0.4282 0.7477; 0.4987 0.7599 0.9769; 0.3215 0.6622 0.2568; 0.3256 0.5184 0.5047; 0.4933 0.7492 0.5209; 0.3231 0.6841 0.7415; 0.5030 0.9090 0.7543; 0.6808 0.9931 0.9979; 0.8624 0.2434 0.9979; 0.8738 0.4051 0.2498; 0.8446 0.2506 0.4985; 0.8597 0.4189 0.7490; 0.8415 0.7470 0.9801; 0.8343 0.7463 0.5155; 0.6673 0.6701 0.7512; 0.8350 0.9085 0.7551", "La": "0.1411 0.2586 0.4930; 0.3067 0.9851 0.9947; 0.4772 0.2461 0.0154; 0.3175 0.5301 0.0058; 0.4895 0.8962 0.2569; 0.6911 0.1849 0.2513; 0.6638 0.0093 0.5008; 0.6714 0.1883 0.7561; 0.6813 0.4973 0.9933; 0.6618 0.6507 0.2454; 0.8696 0.9001 0.2423; 0.6833 0.4754 0.5025", "N": "0.0427 0.0168 0.1590; 0.1736 0.2568 0.2621; 0.9474 0.1320 0.4138; 0.1704 0.4557 0.4432; 0.9949 0.0022 0.6828; 0.1585 0.2545 0.7223; 0.9961 0.1554 0.9184; 0.1482 0.4130 0.9188; 0.0223 0.4975 0.1797; 0.1646 0.7548 0.1877; 0.9922 0.6687 0.4293; 0.1572 0.9183 0.4412; 0.0026 0.5096 0.6784; 0.1575 0.7529 0.6735; 0.0035 0.6532 0.9264; 0.1164 0.8989 0.9111; 0.3187 0.0172 0.2207; 0.4701 0.2546 0.2326; 0.3523 0.1472 0.4666; 0.4625 0.4154 0.4599; 0.3227 0.9950 0.7040; 0.4611 0.2691 0.6947; 0.3015 0.1677 0.9162; 0.4859 0.4249 0.9202; 0.3359 0.4994 0.2258; 0.4624 0.7146 0.1471; 0.3324 0.6779 0.4405; 0.4695 0.9025 0.4795; 0.3228 0.5181 0.6931; 0.4974 0.7453 0.6989; 0.3202 0.7201 0.9138; 0.5234 0.9183 0.9351; 0.6755 0.9874 0.1769; 0.8911 0.2623 0.1678; 0.6620 0.2259 0.4887; 0.8962 0.3954 0.4255; 0.6701 0.9814 0.7136; 0.8757 0.2669 0.6711; 0.6982 0.1605 0.9790; 0.8669 0.3953 0.9233; 0.6755 0.4437 0.2382; 0.8593 0.7123 0.1522; 0.6618 0.6881 0.4658; 0.8505 0.8956 0.4640; 0.6744 0.4965 0.7285; 0.8387 0.7446 0.6985; 0.6679 0.6924 0.9280; 0.8384 0.9122 0.9416"}}, "run_times": ["one phase's search with PET-MAD, and its r²SCAN+rVV10 relaxations in our DFT code, 6 runs (96 atoms): 187 to 1,046 s each on 8 vCPUs (Intel Xeon).", "r²SCAN+rVV10 single points in our DFT code, with a search for lower electronic states and Bader charges (96 atoms): 363 s on 8 vCPUs (Intel Xeon).", "the phases, bands and saddle relaxed again in r²SCAN, in our DFT code, with steps from PET-MAD (96 atoms): 110 s on 8 vCPUs (Intel Xeon).", "r²SCAN single points in our DFT code, with a search for lower electronic states (96 atoms): 32 s on 8 vCPUs (Intel Xeon).", "the phases, bands and saddle relaxed again in PBEsol, in our DFT code, with steps from PET-MAD (96 atoms): 44 s on 8 vCPUs (Intel Xeon).", "PBEsol single points in our DFT code, with a search for lower electronic states (96 atoms): 23 s on 8 vCPUs (AMD EPYC 9755).", "the phases, bands and saddle relaxed again in LDA, in our DFT code, with steps from PET-MAD (96 atoms): 60 s on 8 vCPUs (Intel Xeon).", "LDA single points in our DFT code, with a search for lower electronic states (96 atoms): 44 s on 8 vCPUs (Intel Xeon).", "HSE06 single points in our DFT code, with a search for lower electronic states (96 atoms): 152 s on 16 vCPUs (AMD EPYC)."]}